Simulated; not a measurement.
{"formula": "Ba(ClO4)2", "space_group": "Fddd", "property": "elastic stiffness", "method": {"name": "r²SCAN, from the stresses under strains of about 1% with the atoms relaxed, at 0 K", "program": "dft", "known_error": "In our tests of r²SCAN on semiconductors and insulators without moments, the bulk modulus was typically 6% from the measured one (167 crystals), and the shear modulus 4%, mostly too high (57)."}, "notes": ["The constants are the independent ones, in Voigt's notation, with x along a and y in the plane of a and b.", "The first three moduli are a polycrystal's, as Hill's means of Reuss's and Voigt's bounds, and they give the sound speeds and the Debye temperature. The hydrostatic bulk modulus is a single crystal's, in the limit of zero pressure. The minimum conductivity is Cahill's estimate of what vibrations alone would carry in the same solid fully disordered, at high temperature, and isn't the crystal's.", "An elastically stable crystal can still have unstable vibrations.", "The remaining notes are on the crystal's structure and ground state.", "The gap in r²SCAN is typically 20 to 30% too narrow, by our tests."], "values": {"bulk_modulus_GPa": 40.3, "shear_modulus_GPa": 15.6, "young_modulus_GPa": 41.5, "poisson_ratio": 0.33, "elastically_stable": true, "elastic_constants_GPa": {"C11": 72.4, "C12": 25.9, "C13": 23.8, "C22": 77.5, "C23": 25.7, "C33": 63.2, "C44": 12.1, "C55": 13.8, "C66": 10.5}, "density_g_per_cm3": 3.64, "hydrostatic_bulk_modulus_GPa": 40.1, "bulk_modulus_bounds_GPa": [40.1, 40.4], "shear_modulus_bounds_GPa": [14.8, 16.5], "universal_anisotropy_index": 0.58, "bulk_over_shear_modulus": 2.58, "young_moduli_along_x_y_z_GPa": [59.5, 62.9, 51.0], "linear_compressibilities_along_x_y_z_per_TPa": [8.06, 6.9, 9.98], "longitudinal_sound_speed_km_per_s": 4.1, "transverse_sound_speed_km_per_s": 2.07, "mean_sound_speed_km_per_s": 2.32, "debye_temperature_K": 287, "minimum_lattice_thermal_conductivity_W_per_m_K": 0.79}, "measured": ["Measured on Ba(ClO4)2 (hexagonal): density 3.681 g/cm³ (298 K)."], "structure": {"origin_choice": 2, "cell": {"a": 7.28, "b": 11.703, "c": 14.398}, "sites": [["Ba", "8a", 0.125, 0.125, 0.125], ["Cl", "16f", 0.125, 0.4283, 0.125], ["O", "32h", 0.0318, 0.2478, 0.8557], ["O", "32h", 0.0877, 0.3534, 0.2042]], "relaxed_in": "r²SCAN", "starting_structure": "a measured one from the Crystallography Open Database"}, "ground_state": {"method": "r²SCAN", "program": "dft", "energy_above_hull_meV_per_atom": 81, "magnetic_order": "none"}, "run_times": {"this_property": ["r²SCAN relaxation in a fixed cell for the elastic constants, 7 runs (22 atoms, 75 k-points): from 8 s (1 step) to 19 s (5 steps) on 16 vCPUs (AMD EPYC), summing to 1.8 min."]}}